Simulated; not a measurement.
{"series": "The ions of ReO2Fₙ, in the gas", "what_changes": "the number of F ligands, n", "about": "These values are gathered from the members' own records, and the series may have further members that aren't given here. A pair of members is compared in the methods that have both. The methods disagree on it if two put it in opposite orders, each by more than any stated margin, and it's otherwise too close to tell if one is within that margin. Signs are counted likewise. A percentage is null where the mean size is within the margin. Agreement between methods doesn't show that they're right.", "quantities": [{"quantity": "the vertical ionisation energy, in eV", "methods_and_checks": ["Single points in PySCF, in a triple-zeta basis with diffuse functions (quadruple zeta for CCSD(T)), on ωB97X-D3(BJ) structures, with a shared spin–orbit shift and, unless the value is vertical, zero-point energy. A member may never have been made. The check that follows covers only the members that are marked as within it. On 24 measured vertical ionisation energies of transition metals' compounds (d⁰ and d¹⁰ halides and oxides, metallocenes and two carbonyls), ωB97M-V is off by a mean of 0.22 eV (2.3%), which passes the limit of 5% that was set beforehand, as do its trends."], "members": [{"member": "ReO2", "note": "It's within the check. In the reference determinant of B2GP-PLYP-D3(BJ), ReO2⁺ at the neutral's structure is a mixture of spins (⟨S²⟩ is 2.27, against 2.00 for a pure triplet), which makes B2GP-PLYP-D3(BJ) less sure.", "ωB97M-V": 9.93, "PBE0-D3(BJ)": 9.91, "r²SCAN-D4": 9.8, "B2GP-PLYP-D3(BJ)": 9.82, "CCSD(T)": 9.66}, {"member": "ReO2F", "note": "In the reference determinant of B2GP-PLYP-D3(BJ), ReO2F⁺ at the neutral's structure is a mixture of spins (⟨S²⟩ is 1.19, against 0.75 for a pure doublet), which makes B2GP-PLYP-D3(BJ) less sure.", "ωB97M-V": 10.45, "PBE0-D3(BJ)": 10.28, "r²SCAN-D4": 10.11, "B2GP-PLYP-D3(BJ)": 10.9, "CCSD(T)": 10.29}, {"member": "ReO2F2", "note": "ωB97M-V is 0.36 eV from CCSD(T) for this value, so the main value is unsure.", "ωB97M-V": 10.39, "PBE0-D3(BJ)": 10.25, "r²SCAN-D4": 9.93, "B2GP-PLYP-D3(BJ)": 9.81, "CCSD(T)": 10.03}, {"member": "ReO2F3", "note": "In the reference determinant of B2GP-PLYP-D3(BJ), ReO2F3⁺ at the neutral's structure is a mixture of spins (⟨S²⟩ is 0.95, against 0.75 for a pure doublet), which makes B2GP-PLYP-D3(BJ) less sure.", "ωB97M-V": 13.54, "PBE0-D3(BJ)": 13.34, "r²SCAN-D4": 13.15, "B2GP-PLYP-D3(BJ)": 14.0, "CCSD(T)": 13.68}], "agreement": {"margin": 0.05, "all methods": {"on_each_member's_sign": {"agree": 4, "disagree": 0}, "on_each_pair's_order": {"agree": 4, "disagree": 0, "too_close_to_tell": 2}}, "PBE0-D3(BJ) against ωB97M-V": {"on_each_member's_sign": {"agree": 4, "disagree": 0}, "on_each_pair's_order": {"agree": 5, "disagree": 0, "too_close_to_tell": 1}, "mean_difference": -0.132, "mean_absolute_difference_as_percent_of_the_mean_size": 1.2, "mean_absolute_difference_in_changes_between_members_as_percent_of_their_mean_size": 5.2}, "r²SCAN-D4 against ωB97M-V": {"on_each_member's_sign": {"agree": 4, "disagree": 0}, "on_each_pair's_order": {"agree": 6, "disagree": 0}, "mean_difference": -0.33, "mean_absolute_difference_as_percent_of_the_mean_size": 3.0, "mean_absolute_difference_in_changes_between_members_as_percent_of_their_mean_size": 9.6}, "B2GP-PLYP-D3(BJ) against ωB97M-V": {"on_each_member's_sign": {"agree": 4, "disagree": 0}, "on_each_pair's_order": {"agree": 5, "disagree": 0, "too_close_to_tell": 1}, "mean_difference": 0.055, "mean_absolute_difference_as_percent_of_the_mean_size": 3.6, "mean_absolute_difference_in_changes_between_members_as_percent_of_their_mean_size": 33.8}, "CCSD(T) against ωB97M-V": {"on_each_member's_sign": {"agree": 4, "disagree": 0}, "on_each_pair's_order": {"agree": 6, "disagree": 0}, "mean_difference": -0.163, "mean_absolute_difference_as_percent_of_the_mean_size": 2.1, "mean_absolute_difference_in_changes_between_members_as_percent_of_their_mean_size": 14.8}}}, {"quantity": "the adiabatic ionisation energy, in eV", "methods_and_checks": ["Single points in PySCF, in a triple-zeta basis with diffuse functions (quadruple zeta for CCSD(T)), on ωB97X-D3(BJ) structures, with a shared spin–orbit shift and, unless the value is vertical, zero-point energy. A member may never have been made. Each ion has the lowest form that any start reached. Other isomers weren't searched for, and may lie lower. The check that follows covers only the members that are marked as within it. On 23 measured adiabatic ionisation energies of transition metals' compounds (small oxides, carbonyls, Cp compounds and three monofluorides), ωB97M-V is off by a mean of 0.22 eV (2.9%), which passes the limit of 5% that was set beforehand, as do its trends."], "members": [{"member": "ReO2", "note": "The singlet of ReO2⁺ lies too close to its triplet to be sure of its spin.", "ωB97M-V": 9.34, "PBE0-D3(BJ)": 9.3, "r²SCAN-D4": 9.18, "B2GP-PLYP-D3(BJ)": 8.96, "CCSD(T)": 9.18}, {"member": "ReO2F", "ωB97M-V": 10.29, "PBE0-D3(BJ)": 10.1, "r²SCAN-D4": 9.93, "B2GP-PLYP-D3(BJ)": 10.19, "CCSD(T)": 10.18}, {"member": "ReO2F2", "ωB97M-V": 9.46, "PBE0-D3(BJ)": 9.31, "r²SCAN-D4": 9.1, "B2GP-PLYP-D3(BJ)": 9.04, "CCSD(T)": 9.25}, {"member": "ReO2F3", "ωB97M-V": 12.81, "PBE0-D3(BJ)": 12.68, "r²SCAN-D4": 12.53, "B2GP-PLYP-D3(BJ)": 13.03, "CCSD(T)": 13.04}], "agreement": {"margin": 0.05, "all methods": {"on_each_member's_sign": {"agree": 4, "disagree": 0}, "on_each_pair's_order": {"agree": 5, "disagree": 1}}, "PBE0-D3(BJ) against ωB97M-V": {"on_each_member's_sign": {"agree": 4, "disagree": 0}, "on_each_pair's_order": {"agree": 5, "disagree": 0, "too_close_to_tell": 1}, "mean_difference": -0.127, "mean_absolute_difference_as_percent_of_the_mean_size": 1.2, "mean_absolute_difference_in_changes_between_members_as_percent_of_their_mean_size": 4.2}, "r²SCAN-D4 against ωB97M-V": {"on_each_member's_sign": {"agree": 4, "disagree": 0}, "on_each_pair's_order": {"agree": 5, "disagree": 1}, "mean_difference": -0.29, "mean_absolute_difference_as_percent_of_the_mean_size": 2.8, "mean_absolute_difference_in_changes_between_members_as_percent_of_their_mean_size": 6.0}, "B2GP-PLYP-D3(BJ) against ωB97M-V": {"on_each_member's_sign": {"agree": 4, "disagree": 0}, "on_each_pair's_order": {"agree": 6, "disagree": 0}, "mean_difference": -0.17, "mean_absolute_difference_as_percent_of_the_mean_size": 2.7, "mean_absolute_difference_in_changes_between_members_as_percent_of_their_mean_size": 19.6}, "CCSD(T) against ωB97M-V": {"on_each_member's_sign": {"agree": 4, "disagree": 0}, "on_each_pair's_order": {"agree": 6, "disagree": 0}, "mean_difference": -0.0625, "mean_absolute_difference_as_percent_of_the_mean_size": 1.7, "mean_absolute_difference_in_changes_between_members_as_percent_of_their_mean_size": 12.2}}}, {"quantity": "the adiabatic electron affinity, in eV", "methods_and_checks": ["Single points in PySCF, in a triple-zeta basis with diffuse functions (quadruple zeta for CCSD(T)), on ωB97X-D3(BJ) structures, with a shared spin–orbit shift and, unless the value is vertical, zero-point energy. A member may never have been made. Each ion has the lowest form that any start reached. Other isomers weren't searched for, and may lie lower. The check that follows covers only the members that are marked as within it. On 36 measured adiabatic electron affinities of transition metals' compounds (mostly oxides and carbonyls, with only two halides), ωB97M-V is off by a mean of 0.20 eV (9.8%), which passes the limit of 12% that was set beforehand, as do its trends."], "members": [{"member": "ReO2", "ωB97M-V": 2.61, "PBE0-D3(BJ)": 2.36, "r²SCAN-D4": 2.28, "B2GP-PLYP-D3(BJ)": 2.44, "CCSD(T)": 2.47}, {"member": "ReO2F", "ωB97M-V": 2.25, "PBE0-D3(BJ)": 2.19, "r²SCAN-D4": 2.12, "B2GP-PLYP-D3(BJ)": 2.04, "CCSD(T)": 2.12}, {"member": "ReO2F2", "ωB97M-V": 2.74, "PBE0-D3(BJ)": 2.55, "r²SCAN-D4": 2.45, "B2GP-PLYP-D3(BJ)": 2.61, "CCSD(T)": 2.76}, {"member": "ReO2F3", "ωB97M-V": 3.21, "PBE0-D3(BJ)": 3.02, "r²SCAN-D4": 2.78, "B2GP-PLYP-D3(BJ)": 2.9, "CCSD(T)": 3.07}], "agreement": {"margin": 0.05, "all methods": {"on_each_member's_sign": {"agree": 4, "disagree": 0}, "on_each_pair's_order": {"agree": 6, "disagree": 0}}, "PBE0-D3(BJ) against ωB97M-V": {"on_each_member's_sign": {"agree": 4, "disagree": 0}, "on_each_pair's_order": {"agree": 6, "disagree": 0}, "mean_difference": -0.173, "mean_absolute_difference_as_percent_of_the_mean_size": 6.4, "mean_absolute_difference_in_changes_between_members_as_percent_of_their_mean_size": 18.9}, "r²SCAN-D4 against ωB97M-V": {"on_each_member's_sign": {"agree": 4, "disagree": 0}, "on_each_pair's_order": {"agree": 6, "disagree": 0}, "mean_difference": -0.295, "mean_absolute_difference_as_percent_of_the_mean_size": 10.9, "mean_absolute_difference_in_changes_between_members_as_percent_of_their_mean_size": 31.2}, "B2GP-PLYP-D3(BJ) against ωB97M-V": {"on_each_member's_sign": {"agree": 4, "disagree": 0}, "on_each_pair's_order": {"agree": 6, "disagree": 0}, "mean_difference": -0.205, "mean_absolute_difference_as_percent_of_the_mean_size": 7.6, "mean_absolute_difference_in_changes_between_members_as_percent_of_their_mean_size": 19.3}, "CCSD(T) against ωB97M-V": {"on_each_member's_sign": {"agree": 4, "disagree": 0}, "on_each_pair's_order": {"agree": 6, "disagree": 0}, "mean_difference": -0.0975, "mean_absolute_difference_as_percent_of_the_mean_size": 4.0, "mean_absolute_difference_in_changes_between_members_as_percent_of_their_mean_size": 16.3}}}, {"quantity": "the peak of the total cross section for ionisation by electrons, in Å²", "methods_and_checks": ["The binary-encounter-Bethe (BEB) model, on PySCF's Hartree–Fock orbitals with its threshold moved to DFT's ionisation energy, or on G₀W₀'s levels from ωB97X-D3(BJ). Both have core potentials beyond Ne. On 1 measured peak cross section of a transition metal's compound, BEB on Hartree–Fock's levels is off by 0.30 Å² (2.0%), but that is too few to judge."], "members": [{"member": "ReO2", "BEB on Hartree–Fock's levels": 6.8, "BEB on G₀W₀'s levels": 8.15}, {"member": "ReO2F", "BEB on Hartree–Fock's levels": 7.33, "BEB on G₀W₀'s levels": 8.64}, {"member": "ReO2F2", "BEB on Hartree–Fock's levels": 7.71, "BEB on G₀W₀'s levels": 9.45}, {"member": "ReO2F3", "BEB on Hartree–Fock's levels": 8.33, "BEB on G₀W₀'s levels": 10.3}], "agreement": {"BEB on G₀W₀'s levels against BEB on Hartree–Fock's levels": {"on_each_member's_sign": {"agree": 4, "disagree": 0}, "on_each_pair's_order": {"agree": 6, "disagree": 0}, "mean_difference": 1.59, "mean_absolute_difference_as_percent_of_the_mean_size": 21.1, "mean_absolute_difference_in_changes_between_members_as_percent_of_their_mean_size": 47.7}}}, {"quantity": "the mean static electronic polarisability, in Å³", "methods_and_checks": ["ωB97M-V without its VV10 term, in PySCF, with all electrons in x2c-TZVPPall and diffuse functions. The polarisability is the electronic part alone, from the dipole in small static fields. The check that follows covers only the members that are marked as within it. On 16 measured polarisabilities (of hydrides, halides, three metallocenes and OsO4), ωB97M-V is off by a mean of 0.31 Å³ (3.6%), which passes the limit of 6% that was set beforehand, as do its trends."], "members": [{"member": "ReO2", "ωB97M-V": 6.53}, {"member": "ReO2F", "ωB97M-V": 6.41}, {"member": "ReO2F2", "ωB97M-V": 6.39}, {"member": "ReO2F3", "ωB97M-V": 6.87}]}]}